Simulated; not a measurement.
{"formula": "LaIn(AsO4)2", "space_group": "I-4", "property": "second-order optical susceptibility", "method": {"name": "r²SCAN perturbation theory to third order, for the electrons at low frequency with the ions held", "program": "The DFT code, with our own scripts for the figures over directions", "known_error": "In our tests on 17 crystals with gaps over 1.5 eV in r²SCAN, a main entry was typically 15% from the one measured with infrared light and at worst 3 times it, in NaNO₂, and small entries were far rougher."}, "notes": ["The response has local fields but no excitons, and keeps r²SCAN's own gap, which is about 2.7 eV on its k-mesh, though a mesh can miss the band edges.", "d is half of χ⁽²⁾, in Voigt's notation with x, y and z along a, b and c. Symmetry, and Kleinman's at low frequency, gives the entries that aren't listed, and all change sign in the inverted crystal.", "A powder's d is Kurtz and Perry's root mean square over orientations, which ignores phase matching. The largest d is a size, without its sign.", "Miller's ratio is the powder's d over the cube of the mean linear susceptibility.", "The remaining notes are on the crystal's structure and ground state.", "The gap in r²SCAN is typically 20 to 30% too narrow, by our tests."], "structure": {"cell": {"a": 5.015, "c": 11.577}, "sites": [["La", "2a", 0, 0, 0], ["In", "2c", 0, 0.5, 0.25], ["As", "2b", 0, 0, 0.5], ["As", "2d", 0, 0.5, 0.75], ["O", "8g", 0.1339, 0.2489, 0.4194], ["O", "8g", 0.1581, 0.7505, 0.8223]], "relaxed_in": "r²SCAN", "starting_structure": "a calculated one from the Alexandria database"}, "values": {"powder_d_pm_per_V": 0.34, "largest_d_with_pump_and_harmonic_polarised_alike_pm_per_V": 0.46, "light_polarised_for_that_d": "at θ = 55° from z and φ = 14° from x", "d_pm_per_V": {"d31": -0.35, "d14": -0.19}, "refractive_indices_for_light_polarised": {"across c": 2.018, "along c": 1.98}, "miller_ratio_pm_per_V": 0.012}, "ground_state": {"method": "r²SCAN", "program": "dft", "energy_above_hull_meV_per_atom": 67, "magnetic_order": "none"}, "run_times": {"this_property": ["r²SCAN DFPT Raman tensors and χ⁽²⁾ with their ground state (12 atoms, 5×5×5 k-mesh, further k-points of its own for the field's response): 1.8 min on 16 vCPUs (Intel Xeon)."]}}